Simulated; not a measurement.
{"formula": "SrIrO3", "space_group": "Cmcm", "property": "plasma frequency and Fermi velocity", "method": {"name": "r²SCAN", "program": "The DFT code and BoltzTraP2 26.3.1", "known_error": "In our tests on 28 metals, its plasma frequencies missed the measured ones by 13% in the median and were mostly too high, most of all in the magnets Fe and FeSn, at 1.7 and 2.6 times the measured."}, "notes": ["BoltzTraP2 interpolated the bands from 412 irreducible k-points. The sums over the Fermi surface are at 300 K, without spin–orbit coupling. The plasma frequency is Drude's, unscreened. All electrons are taken to have one mean free path λ, which isn't calculated. Correlations that make electrons heavier are left out.", "These are the figures of the magnetic order that is given, and can change much with that order.", "The remaining notes are on the crystal's structure and ground state.", "Without a U, r²SCAN can turn an insulating oxide or halide with moments into a metal.", "The magnetic orders were compared without spin–orbit coupling, which is strong on Ir, and can change which is lowest.", "r²SCAN can give a metal moments that are too large, or that the real one lacks, and can choose the wrong order."], "caution": "Some of these results are doubtful; see the notes after them.", "structure": {"cell": {"a": 3.231, "b": 10.178, "c": 7.474}, "sites": [["Sr", "4c", 0, 0.2482, 0.25], ["Ir", "4a", 0, 0, 0], ["O", "4c", 0, 0.934, 0.25], ["O", "8f", 0, 0.3805, 0.5453]], "relaxed_in": "r²SCAN", "starting_structure": "a calculated one from the Open Quantum Materials Database"}, "values": {"plasma_frequency_eV": 1.46, "rms_fermi_velocity_1e5_m_per_s": 1.93, "resistivity_times_mean_free_path_1e-16_ohm_m2": 46.5, "lowest_plasma_frequency_eV": 0.14, "highest_plasma_frequency_eV": 2.33, "resistivity_times_mean_free_path_along_best_axis_1e-16_ohm_m2": 18.2, "resistivity_times_mean_free_path_along_worst_axis_1e-16_ohm_m2": null}, "ground_state": {"method": "r²SCAN", "program": "dft", "energy_above_hull_meV_per_atom": 0, "magnetic_order": "antiferromagnetic"}, "notes_on_the_results": {"notes": ["The plasma frequency is 2.33 eV along a, 0.98 along c and 0.14 along b, with a root mean square of 1.46. On their own k-mesh, these sums have 0.27 states per eV and atom at the Fermi level.", "The resistivity times λ is 18.2 × 10⁻¹⁶ Ω m² along a, 108 along c and 3800 along b, with a harmonic mean of 46.5. A product of over 999 isn't given as a value, since it is only rough, and the k-mesh's noise can make it far too low.", "A plasma frequency under 0.2 eV may be mostly the k-mesh's noise.", "In this method it has few carriers, whose number rests on a slight overlap of the bands, so these figures are only rough.", "The remaining notes are on the crystal's structure and ground state.", "Spin–orbit coupling takes the ground state's density of states at the Fermi level from 0.27 to 0.38 per eV per atom."]}, "run_times": {"this_property": ["r²SCAN single point with band energies, 5 runs (20 atoms, 384 k-points, spin-polarised): from 50 s (bands at 72 k-points) to 1.9 min (bands at 320 k-points) on 16 vCPUs (AMD EPYC), summing to 7.4 min.", "BoltzTraP2, band interpolation and Boltzmann transport, 3 runs (20 atoms, 12 bands): from 3 s (72 irreducible k-points) to 5 s (412 irreducible k-points) on 4 vCPUs (AMD EPYC), summing to 12 s.", "Together these used 2.0 vCPU-hours."]}}